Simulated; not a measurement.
{"formula": "CdTe", "space_group": "F-43m", "property": "the electronic and static permittivities, Born charges and optical vibrations at Γ", "method": {"name": "the dielectric response, starting from the crystal as relaxed in r²SCAN+rVV10", "program": "our DFT code", "run_in": "r²SCAN+rVV10", "as_run": ["Our DFT code calculated the response to a field by perturbation theory in r²SCAN, and the vibrations at Γ from displacements in r²SCAN+rVV10, for the relaxed crystal."], "by_quantity": ["birefringence: r²SCAN, of the electrons alone, at long wavelengths; in size", "electronic permittivity: r²SCAN", "refractive index: r²SCAN, of the electrons alone, at long wavelengths"], "in_general": "Perturbation theory gives the electronic permittivity and, except in most magnets, the Born charges. Where it can't take the ground state's functional, another stands in. Harmonic vibrations give the ions' part. Against measurements, r²SCAN's electronic permittivity was typically 5% off (HSE06's 2%), at worst 31% high or 66% low, and the top frequency 3%. Across 120 crystals, r²SCAN's static permittivity was typically 4% off below 20, and 21% above. Our DFT code gives the electrons' response and force constants. A repeat uses VASP. Our own scripts take slopes where runs give only forces or Berry phases, impose symmetry and sum rules, find the modes, and apply Gonze and Lee's formulas.", "caveats": ["In our tests r²SCAN's ε∞ was 7% above measurement in GaAs, but 29% in Cu₂O, whose band edge has d states."]}, "notes": ["Our DFT code calculated the response to a field by perturbation theory in r²SCAN, and the vibrations at Γ from displacements in r²SCAN+rVV10, for the relaxed crystal."], "caution": "Some of these results are doubtful; see the notes after them.", "values": {"electronic_permittivity": "7.49 (in r²SCAN)", "static_permittivity": 10.5, "refractive_index": "2.736 (in r²SCAN)", "birefringence": "0 (in r²SCAN)", "lowest_optical_vibration_at_Γ_in_cm⁻¹": 140, "highest_vibration_at_Γ_without_the_longitudinal_shift_in_cm⁻¹": 140, "highest_vibration_at_Γ_with_the_longitudinal_shift_in_cm⁻¹": 166}, "structure": {"cell": {"a": 6.52}, "sites": [["Cd", "4a", 0, 0, 0], ["Te", "4c", 0.25, 0.25, 0.25]], "relaxed_in": "r²SCAN+rVV10", "starting_structure": "a measured one from the Crystallography Open Database"}, "notes_on_the_results": {"notes": ["Electronic permittivity ε∞, with the ions held: 7.49. Well below the gap and above the vibrations, the mean gives a refractive index of 2.736. In r²SCAN, whose gaps are usually too narrow, the least direct gap is only 1.17 eV, so the index and the figures that follow from it may be too large. In our tests r²SCAN's ε∞ was 7% above measurement in GaAs, but 29% in Cu₂O, whose band edge has d states.", "Born charges in e, as means over directions: Cd +2.22, Te −2.22.", "Static permittivity, with the ions free and the cell held: 10.5. The ions' part comes from the vibration at 140 cm⁻¹, whose kinetic energy is 53% Cd and 47% Te.", "Optical vibrations at Γ, without the longitudinal shift, in cm⁻¹: 140* (×3). Those marked * are infrared-active. With the field that a long polar wave brings, the highest frequency in any direction is 166 cm⁻¹."], "on_the_method": {"caveats": ["In r²SCAN, whose gaps are usually too narrow, the least direct gap is only 1.17 eV, so the index and the figures that follow from it may be too large."]}}, "run_times": {"this_calculation": ["Our DFT code, r²SCAN+rVV10 finite-difference Γ-point phonons with their ground state (2 atoms, 7×7×7 k-mesh): 24 s on 4 vCPUs (Intel Xeon).", "Our DFT code, r²SCAN DFPT permittivity and Born charges with their ground state (2 atoms, 7×7×7 k-mesh, 10×10×10 non-uniform k-mesh for the field's response in a reduced basis): 59 s on 4 vCPUs (Intel Xeon).", "Together these used 5.5 vCPU-minutes."]}}